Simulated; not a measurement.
{"formula": "Ba2MgSi2O7", "space_group": "C2/c", "property": "phonon spectrum", "method": {"name": "harmonic phonons by finite displacements in r²SCAN", "program": "The DFT code for the forces and phonopy 4.13 for the interpolation, with our own scripts for the force constants and sums", "known_error": "In our tests of r²SCAN on insulators without moments, the highest optical frequency at Γ, without any longitudinal shift, was typically 1.3% from the measured one (91 crystals) and the entropy at 298 K 1.2% (62), with nine in ten within about 6 and 4%, but one soft polar mode was 30% too low."}, "notes": ["The force constants are from frozen waves at 6 distinct wavevectors, on a superlattice that is at least 13 Å across.", "The LO–TO splitting is from Born charges and ε∞ found by perturbation theory with r²SCAN.", "The optical frequencies at Γ are without the shift of the longitudinal modes.", "The sums over the modes are given whether or not the crystal survives to each temperature, and leave out anharmonicity and thermal expansion.", "An instability between the calculated wavevectors could be missed, as could a weak one to a uniform strain.", "The Debye temperature is that of a Debye spectrum with the same mean frequency, and can lie far from the usual one, which rests on the sound waves.", "The dispersion's lines are in the reciprocal axes of the conventional cell, and run from Γ up to the wave that doubles the primitive cell. A point with * is interpolated, which is least sure for the lowest branches, and can make a real mode imaginary. At ζ = 0 the longitudinal modes have their shift for that direction.", "Wavevectors q are in the reciprocal axes of the conventional cell. After ≡ comes the shortest equivalent one.", "The remaining notes are on the crystal's structure and ground state.", "The gap in r²SCAN is typically 20 to 30% too narrow, by our tests."], "structure": {"cell": {"a": 8.429, "b": 10.739, "c": 8.463, "beta": 110.77}, "sites": [["Ba", "8f", 0.2264, 0.0437, 0.4742], ["Mg", "4e", 0, 0.7417, 0.25], ["Si", "8f", 0.1145, 0.2835, 0.1367], ["O", "4e", 0, 0.3343, 0.25], ["O", "8f", 0.0291, 0.3523, 0.9551], ["O", "8f", 0.1105, 0.1337, 0.132], ["O", "8f", 0.1983, 0.1567, 0.7673]], "relaxed_in": "r²SCAN", "starting_structure": "a calculated one from the Materials Project"}, "values": {"has_imaginary_modes": false, "highest_frequency_cm-1": 1054, "optical_frequencies_at_gamma_cm-1": [77, 77, 78, 88, 90, 101, 102, 105, 113, 118, 123, 125, 145, 153, 161, 169, 171, 174, 176, 177, 178, 188, 191, 203, 221, 228, 238, 248, 267, 287, 315, 330, 347, 361, 366, 372, 417, 441, 445, 450, 453, 461, 466, 466, 474, 511, 514, 546, 547, 555, 563, 566, 588, 631, 649, 828, 830, 898, 901, 917, 926, 933, 961, 962, 964, 973, 974, 977, 978], "highest_longitudinal_frequency_at_gamma_cm-1": 1054, "frequencies_at_zone_boundary_cm-1": {"q = (0, 0, 1/2)": [54, 54, 57, 57, 86, 86, 90, 90, 99, 99, 105, 105, 125, 125, 152, 152, 158, 158, 161, 161, 179, 179, 196, 196, 203, 203, 220, 220, 238, 238, 271, 271, 295, 295, 314, 314, 353, 353, 389, 389, 444, 444, 456, 456, 477, 477, 492, 492, 508, 508, 549, 549, 554, 554, 586, 586, 642, 642, 833, 833, 899, 899, 929, 929, 952, 952, 969, 969, 975, 975, 990, 990], "q = (1/2, 1/2, 0)": [60, 65, 68, 68, 84, 88, 89, 98, 105, 107, 112, 115, 118, 124, 150, 151, 158, 158, 164, 165, 170, 172, 185, 186, 196, 202, 221, 222, 240, 244, 269, 271, 293, 301, 310, 311, 355, 360, 383, 387, 440, 441, 455, 455, 468, 481, 485, 487, 506, 511, 540, 548, 560, 574, 577, 589, 644, 645, 835, 835, 898, 898, 927, 928, 942, 945, 967, 969, 971, 976, 999, 1014], "q = (1/2, 1/2, 1/2)": [64, 74, 77, 79, 80, 88, 88, 92, 97, 103, 109, 124, 124, 134, 145, 147, 157, 161, 166, 171, 176, 180, 184, 189, 210, 218, 224, 227, 245, 255, 263, 264, 295, 298, 300, 316, 323, 337, 354, 416, 435, 443, 445, 463, 465, 468, 490, 491, 517, 527, 532, 549, 563, 567, 586, 588, 632, 657, 834, 849, 897, 901, 915, 926, 930, 961, 964, 968, 972, 991, 995, 1000], "q = (1, 0, 0) ≡ (0, 1, 0)": [65, 68, 72, 78, 79, 86, 90, 94, 98, 99, 101, 107, 126, 130, 133, 139, 155, 158, 161, 165, 169, 176, 181, 185, 191, 194, 204, 223, 237, 243, 251, 271, 279, 313, 330, 347, 360, 363, 365, 420, 441, 446, 451, 452, 460, 467, 468, 471, 506, 518, 544, 549, 566, 575, 578, 583, 640, 653, 830, 833, 898, 902, 915, 927, 930, 953, 964, 972, 974, 976, 977, 1052], "q = (1, 0, 1/2) ≡ (0, 1, 1/2)": [75, 75, 79, 79, 87, 87, 94, 94, 106, 106, 112, 112, 127, 127, 145, 145, 153, 153, 158, 158, 169, 169, 174, 174, 206, 206, 220, 220, 249, 249, 272, 272, 298, 298, 308, 308, 360, 360, 377, 377, 440, 440, 456, 456, 466, 466, 486, 486, 510, 510, 544, 544, 562, 562, 592, 592, 646, 646, 835, 835, 901, 901, 926, 926, 936, 936, 972, 972, 973, 973, 1011, 1011]}, "dispersion_cm-1": {"(ζ, 0, 0)": {"ζ = 0": [0, 0, 0, 77, 77, 78, 88, 90, 101, 102, 105, 113, 121, 123, 141, 145, 154, 161, 169, 171, 174, 176, 178, 188, 188, 203, 221, 222, 228, 238, 248, 267, 287, 319, 330, 347, 366, 372, 372, 423, 441, 446, 453, 461, 466, 466, 474, 495, 511, 514, 546, 547, 555, 566, 567, 588, 631, 649, 828, 841, 897, 901, 926, 933, 944, 962, 964, 973, 974, 977, 978, 999], "ζ = 1/2*": [56, 57, 73, 84, 86, 89, 89, 93, 104, 105, 109, 114, 121, 125, 147, 151, 158, 158, 165, 165, 170, 174, 179, 191, 202, 203, 219, 224, 238, 247, 269, 271, 292, 297, 308, 314, 355, 359, 379, 391, 440, 440, 454, 455, 469, 476, 486, 493, 507, 512, 540, 551, 558, 571, 581, 589, 645, 645, 835, 837, 897, 898, 925, 930, 943, 946, 965, 968, 975, 979, 988, 1014], "ζ = 1": [65, 68, 72, 78, 79, 86, 90, 94, 98, 99, 101, 107, 126, 130, 133, 139, 155, 158, 161, 165, 169, 176, 181, 185, 191, 194, 204, 223, 237, 243, 251, 271, 279, 313, 330, 347, 360, 363, 365, 420, 441, 446, 451, 452, 460, 467, 468, 471, 506, 518, 544, 549, 566, 575, 578, 583, 640, 653, 830, 833, 898, 902, 915, 927, 930, 953, 964, 972, 974, 976, 977, 1052]}, "(0, ζ, 0)": {"ζ = 0": [0, 0, 0, 77, 77, 78, 88, 90, 101, 102, 105, 113, 118, 124, 125, 145, 153, 161, 169, 173, 176, 177, 178, 188, 191, 203, 221, 227, 228, 238, 249, 276, 287, 315, 330, 347, 361, 366, 372, 417, 441, 445, 450, 453, 461, 466, 466, 477, 511, 514, 546, 547, 555, 563, 586, 588, 640, 649, 828, 830, 897, 904, 917, 926, 933, 961, 962, 969, 973, 974, 978, 1054], "ζ = 1/2*": [31, 43, 75, 78, 79, 82, 87, 92, 99, 103, 108, 110, 115, 119, 125, 142, 151, 160, 165, 168, 172, 179, 179, 189, 194, 198, 213, 225, 234, 239, 246, 275, 283, 317, 330, 346, 359, 366, 367, 418, 441, 445, 450, 452, 464, 464, 468, 473, 509, 516, 542, 555, 561, 564, 584, 585, 639, 652, 829, 831, 898, 903, 917, 927, 930, 956, 965, 965, 974, 977, 979, 1053], "ζ = 1": [65, 68, 72, 78, 79, 86, 90, 94, 98, 99, 101, 107, 126, 130, 133, 139, 155, 158, 161, 165, 169, 176, 181, 185, 191, 194, 204, 223, 237, 243, 251, 271, 279, 313, 330, 347, 360, 363, 365, 420, 441, 446, 451, 452, 460, 467, 468, 471, 506, 518, 544, 549, 566, 575, 578, 583, 640, 653, 830, 833, 898, 902, 915, 927, 930, 953, 964, 972, 974, 976, 977, 1052]}, "(0, 0, ζ)": {"ζ = 0": [0, 0, 0, 77, 77, 78, 89, 90, 101, 102, 105, 113, 123, 123, 140, 145, 154, 161, 169, 171, 174, 176, 178, 188, 188, 203, 219, 221, 228, 238, 248, 267, 287, 315, 330, 347, 366, 372, 376, 419, 441, 449, 453, 461, 466, 466, 474, 495, 511, 514, 546, 547, 555, 566, 568, 588, 631, 649, 828, 837, 897, 901, 926, 933, 954, 962, 964, 972, 974, 977, 978, 994], "ζ = 1/4*": [28, 31, 55, 70, 77, 84, 87, 93, 100, 104, 105, 110, 119, 125, 145, 149, 155, 159, 168, 169, 174, 178, 186, 193, 195, 202, 215, 225, 229, 247, 248, 267, 295, 311, 313, 341, 359, 363, 380, 403, 442, 449, 450, 460, 473, 474, 479, 493, 509, 520, 536, 548, 556, 564, 578, 588, 634, 648, 830, 836, 898, 900, 926, 932, 953, 956, 968, 970, 974, 975, 984, 993], "ζ = 1/2": [54, 54, 57, 57, 86, 86, 90, 90, 99, 99, 105, 105, 125, 125, 152, 152, 158, 158, 161, 161, 179, 179, 196, 196, 203, 203, 220, 220, 238, 238, 271, 271, 295, 295, 314, 314, 353, 353, 389, 389, 444, 444, 456, 456, 477, 477, 492, 492, 508, 508, 549, 549, 554, 554, 586, 586, 642, 642, 833, 833, 899, 899, 929, 929, 952, 952, 969, 969, 975, 975, 990, 990]}}, "density_of_states": {"bin_width_cm-1": 100, "percent_of_modes": [12, 23, 12, 9, 12, 11, 3, 0, 5, 14, 1]}, "mean_frequency_cm-1": 417, "mean_frequency_by_element_cm-1": {"Ba": 101, "Mg": 361, "Si": 586, "O": 467}, "debye_temperature_of_the_mean_frequency_K": 800, "widest_gap_cm-1": 171, "branch_groups": [{"branches": 40, "range_cm-1": [0, 424], "kinetic_energy_percent": {"O": 50, "Ba": 30, "Si": 10}}, {"branches": 16, "range_cm-1": [435, 594], "kinetic_energy_percent": {"O": 72, "Si": 15, "Mg": 13}}, {"branches": 2, "range_cm-1": [631, 657], "kinetic_energy_percent": {"O": 52, "Si": 47}}, {"branches": 2, "range_cm-1": [828, 867], "kinetic_energy_percent": {"O": 86, "Si": 14}}, {"branches": 2, "range_cm-1": [895, 904], "kinetic_energy_percent": {"O": 76, "Si": 23}}, {"branches": 10, "range_cm-1": [914, 1054], "kinetic_energy_percent": {"O": 61, "Si": 39}}], "zero_point_energy_meV_per_atom": 77.5, "vibrational_free_energy_meV_per_atom": {"50 K": 77, "100 K": 75, "200 K": 65, "298 K": 48, "600 K": -38, "1000 K": -206}, "vibrational_entropy_J_per_K_mol_atoms": {"50 K": 1.7, "100 K": 5.8, "200 K": 13.6, "298 K": 19.9, "600 K": 34.0, "1000 K": 45.9}, "isochoric_heat_capacity_J_per_K_mol_atoms": {"50 K": 3.7, "100 K": 8.3, "200 K": 14.1, "298 K": 17.7, "600 K": 22.3, "1000 K": 23.9}, "isochoric_specific_heat_at_298_K_J_per_g_K": 0.454, "mean_on_site_force_constant_N_per_m": {"Ba": 99, "Mg": 222, "Si": 741, "O": 283}, "rms_displacement_along_one_axis_at_298_K_Å": {"Ba": 0.087, "Mg": 0.082, "Si": 0.074, "O": 0.097}, "rms_displacement_along_one_axis_at_0_K_Å": {"Ba": 0.037, "Mg": 0.05, "Si": 0.042, "O": 0.06}, "rms_displacement_by_axis_at_298_K_Å": {"Ba": {"a": 0.088, "b": 0.084, "c": 0.088}, "Mg": {"a": 0.081, "b": 0.087, "c": 0.077}, "Si": {"a": 0.073, "b": 0.075, "c": 0.071}, "O": {"a": 0.099, "b": 0.092, "c": 0.097}}}, "ground_state": {"method": "r²SCAN", "program": "dft", "energy_above_hull_meV_per_atom": 0, "magnetic_order": "none"}, "notes_on_the_results": {"notes": ["The zone's boundary is listed only where a wave doubles the cell. The softest mode there has 72% of its kinetic energy on Ba and 17% on O, and moves the atoms mostly along a. Ba moves furthest."]}, "run_times": {"this_property": ["r²SCAN single point, 170 runs: from 13 s (24 atoms, 4×4×4 k-mesh) to 51 s (48 atoms, 32 k-points) on 16 vCPUs (AMD EPYC), summing to 73 min.", "r²SCAN DFPT permittivity and Born charges with their ground state (24 atoms, 30 k-points, further k-points of its own for the field's response): 19 s on 16 vCPUs (AMD EPYC).", "phonopy, phonon spectrum and thermal properties from given force constants (24 atoms): 8 s on 4 vCPUs (AMD EPYC).", "phonopy, phonon density of states from given force constants (24 atoms): 4 s on 4 vCPUs (AMD EPYC).", "phonopy, phonon dispersion from given force constants (24 atoms): 2 s on 4 vCPUs (AMD EPYC).", "Together these used 20 vCPU-hours."]}}